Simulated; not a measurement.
{"formula": "MgSnTe2", "space_group": "R-3m", "property": "orbital make-up of the electronic states", "method": {"name": "r²SCAN+rVV10, with Löwdin's projections of the states", "program": "our DFT code", "known_error": "In our tests on 61 crystals, our DFT code and VASP agreed within 0.05 eV on a centre and 1 point on a share nine times in ten, but another choice of orbitals often changes a share by 10 to 60% of itself, and typically moves a centre by 0.1 eV, or by 0.3 for an early metal's d and 0.7 for a metal's p."}, "notes": ["Our DFT code projects the states on free atoms' orbitals, made orthogonal by Löwdin's method, and our own script averages over energy, so counts and shares are approximate.", "A shell's centre is the mean energy of the middle 80% of its filled states, over all its element's atoms, and its marks are the means around their 10% and 90% points. Its count includes its share of the bonds, so a formally empty shell has one too.", "Energies are from the Fermi level, and states are counted down to −17 eV. A shell may have gaps between its marks, so its centre is a mean and needn't be a level. Weight in a distant band can pull a mark far out, and the centre too.", "Densities of states are of both spins, and are converged to about 5%, except beside narrow peaks and in dips. Those at the Fermi level are averaged over about 0.1 eV, so beside a steep edge they take in its tail.", "The rest of the states lies in shells that aren't named, such as most elements' outer s, or in no orbital, as between the atoms. Most metals' empty p shells aren't projected on, so their neighbours' counts and shares take in part of that weight.", "These states are calculated without spin–orbit coupling, which would split Sn 5p and Te 5p."], "caution": "The crystal's structure or ground state is in some doubt; see the notes after the results.", "values": {"filled_shells": {"Sn 5s": {"electrons_per_atom": 1.9, "centre_eV": -6.61, "lower_mark_eV": -9.7, "upper_mark_eV": -1.4}, "Sn 5p": {"electrons_per_atom": 1.8, "centre_eV": null, "lower_mark_eV": null, "upper_mark_eV": -2.3}, "Te 5s": {"electrons_per_atom": 1.8, "centre_eV": -11.9, "lower_mark_eV": -12.6, "upper_mark_eV": -9.1}, "Te 5p": {"electrons_per_atom": 4.8, "centre_eV": -3.32, "lower_mark_eV": -5.9, "upper_mark_eV": -1.6}}, "states_at_the_fermi_level_per_eV_per_atom": 0.023, "mean_states_per_eV_per_atom_in_ranges_from_the_fermi_level": {"−1.5 to 0 eV": 0.18, "−0.3 to 0 eV": 0.016, "0 to 0.3 eV": 0.067, "0 to 1.5 eV": 0.34}, "shares_at_the_fermi_level_percent": {"Sn 5p": 35, "Te 5p": 22, "Sn 5s": 9, "Te 5s": 3, "the rest": 30}, "states_at_the_fermi_level_per_eV_per_atom_of_its_element": {"Sn 5s": 0.008, "Sn 5p": 0.033, "Te 5s": 0.002, "Te 5p": 0.011}}, "structure": {"cell": {"a": 4.354, "c": 21.33}, "sites": [["Mg", "3a", 0, 0, 0], ["Sn", "3b", 0, 0, 0.5], ["Te", "6c", 0, 0, 0.2569]], "relaxed_in": "r²SCAN+rVV10", "starting_structure": "a calculated one from the Alexandria database"}, "ground_state": {"method": "r²SCAN+rVV10", "program": "our DFT code", "energy_above_hull_meV_per_atom": 54, "magnetic_order": "none"}, "notes_on_the_results": {"notes": ["Part of Sn 5p lies far down, among the s bands, which pull its lower mark down to −11.9 eV, and can pull its centre too, which comes out at −4.78 eV, so neither is given as a value.", "Within 1.5 eV of the Fermi level the density of states, per eV and atom and averaged over about 0.1 eV, is highest (0.62) at +1.10 eV. Within 1.5 eV of the Fermi level it is lowest (0.014) at −0.05 eV.", "The remaining notes are on the crystal's structure and ground state.", "The ground state's bands, in r²SCAN+rVV10, touch or overlap only slightly, and that functional can close a real gap."]}, "run_times": {"this_property": ["Our DFT code, r²SCAN+rVV10 single point with density of states (4 atoms, 10×10×10 k-mesh, 18×18×18 k-mesh for the density of states): 17 s on 16 vCPUs (AMD EPYC)."]}}